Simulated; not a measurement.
{"formula": "LiLa2Ir4Ge3", "space_group": "P-4m2", "property": "optical response and colour of a metal", "method": {"name": "r²SCAN", "program": "dft", "known_error": "In our tests on 21 metals, its reflectance near 633 nm missed the measured one by 4 percentage points in the median, but by 19 to 28 in copper, TiN and AuAl₂, and in an earlier test by 38 in VN."}, "notes": ["The spectrum is that of independent particles, without local fields or spin–orbit coupling. The free electrons' damping isn't calculated, but taken as 0.1 eV. The transitions between bands are smeared by 0.1 eV, and their lifetimes, which would smooth peaks and dips, are left out.", "A reflectance is a flat surface's at normal incidence, and the colour is that of its mirror reflection in daylight. They and ε are means over polarisations. The film is free-standing and has that mean ε, and the sunlight is AM1.5G. The sphere is far smaller than the wavelength, and a value for a range is a mean over photon energy. The dip is the lowest clear local minimum from 390 to 750 nm, and its place is only rough.", "r²SCAN misplaces the f levels of La, so the transitions from or to them are unreliable.", "The lowest plasmon is taken as the first energy at which ε₁ rises through zero with an ε₂ under 2, or under 5 if that zero is sharp. The strongest peak of energy loss can lie far higher. Over 8 eV ε₁ often grazes zero, so the plasmon can be many eV wide, and another zero could have counted. Its energy hasn't been tested against measurement."], "structure": {"cell": {"a": 4.175, "c": 10.564}, "sites": [["Li", "1a", 0, 0, 0], ["La", "2g", 0, 0.5, 0.2436], ["Ir", "1c", 0.5, 0.5, 0.5], ["Ir", "1d", 0, 0, 0.5], ["Ir", "2g", 0, 0.5, 0.8614], ["Ge", "1b", 0.5, 0.5, 0], ["Ge", "2g", 0, 0.5, 0.626]], "relaxed_in": "r²SCAN", "starting_structure": "a calculated one from the Alexandria database"}, "values": {"unscreened_plasma_energy_of_free_electrons_eV": 3.26, "least_unscreened_plasma_energy_over_polarisations_eV": 2.88, "polarisation_of_plasmon_and_onset": "across c", "lowest_plasmon_eV": 15.17, "interband_onset_eV": null, "reflectance_percent": {"450 nm": 49, "550 nm": 52, "633 nm": 48, "650 nm": 47}, "permittivity_at_633_nm": {"ε1": 9.7, "ε2": 19}, "dip_in_reflectance": {"wavelength_nm": 670, "reflectance_percent": 46}, "interband_ε2": {"0.5 eV": 40, "0.75 eV": 30, "1 eV": 19, "1.25 eV": 23, "1.5 eV": 22, "2 eV": 19, "3 eV": 15, "5 eV": 8.6}, "colour_CIELAB": {"L*": 77, "a*": -4, "b*": 1, "C*": 4}, "sunlight_absorbed_by_an_opaque_piece_percent": 48, "daylight_through_a_10_nm_film_percent": 21, "width_of_hyperbolic_range_eV": 0.0, "absorption_of_a_small_sphere_in_water_um2_per_um3": {"400 to 700 nm": 13, "700 to 1350 nm": 5.2}, "mean_interband_ε2_from_800_to_2500_nm": 26}, "ground_state": {"method": "r²SCAN", "program": "dft", "energy_above_hull_meV_per_atom": 0, "magnetic_order": "none"}, "notes_on_the_results": {"notes": ["The free electrons' plasma energy is 3.26 eV (3.4 across c and 2.9 along c). The plasmon is given for light polarised across c, where the crystal conducts best. That polarisation's ε₁ first rises through zero at 0.92 eV, but with an ε₂ of 14 that is too damped to count as a plasmon. The lowest zero that is sharp, or has little loss, is the plasmon at 15.17 eV.", "Up to 8 eV, the mean ε₂ of the transitions between bands has a local peak of 23 at 2.2 eV. For light polarised across c, the ε₂ of the transitions between bands is already over 1 at 0.3 eV, the lowest energy that is looked at, so no onset is given. A clear window, in which it stays under 1 just above the plasmon, is looked for only where the plasmon lies under 5 eV.", "At 633 nm, depending on the polarisation, it reflects 50% across c and 42% along c, a contrast of 8 points.", "The absorption of a small sphere of it in water has no strong, clear peak between 0.5 and 5 eV, but rises to 50 μm² per μm³ by 5 eV. The sphere's plasmon needs ε₁ near −3.5 and a small ε₂.", "From 5.36 eV to 6.23 eV, ε₁ is negative for one polarisation and positive for another, and that is the widest of several such stretches. But to count as hyperbolic it has to be larger in size than ε₂ in both, and no such range is 0.05 eV wide. Within that stretch it comes nearest at 5.82 eV, where ε is 0.83 + 7.2i across c and −0.87 + 7.2i along c."]}, "run_times": {"this_property": ["r²SCAN single point with independent-particle optics (10 atoms, 324 k-points, 162-point k-mesh for the optics, 168 bands, k·p interpolation between the k-points): 47 s on 4 vCPUs (AMD EPYC)."]}}